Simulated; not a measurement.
{"material": "amorphous Ge₄₄S₂₃Te₂₂Se₁₁", "family": "selector and phase-change alloys", "design": {"base": "Ge", "second": "Te", "second_percent": 22, "third": "S", "third_percent": 23, "fourth": "Se", "fourth_percent": 11}, "nominal_atomic_percent": {"Ge": 44.0, "S": 23.0, "Se": 11.0, "Te": 22.0}, "method": "One cell of this glass, which learned potentials quenched from the melt and DFT then relaxed. One cell's values scatter about the glass's. The melts were cooled under a load, which was chosen to bring six trial glasses near their measured densities. So fast a quench leaves more disorder than a real glass has, and the composition may really crystallise or unmix. VASP then calculated the cells in r²SCAN+rVV10 at one k-point, without spin. A cell counts as relaxed if no force is over 0.15 eV/Å. A learned potential proposes how the ions follow a strain or a field, and directions in which it slides are pinned. That can leave one cell's modulus a fifth too high. The moduli are Voigt's averages, an upper bound. Neighbours are counted within 0.4 Å of the sum of their covalent radii but not across four-membered rings, and their means are over the atoms. The mean bond length averages each kind of bond's median. The formation energy is from the elements' crystals and molecules, whose runs had their own cutoff and k-meshes, with no correction. The electrons' responses are plain r²SCAN's. The spectrum is of independent electrons on a finer mesh, with the empty bands raised by HSE06's shift. Tauc's line is fitted where α is 100,000 to 400,000 per cm. The index is at 1550 nm, from that spectrum alone. The index leaves out the defects' absorption, below the Tauc gap or under 0.25 eV in r²SCAN. A nearly gapless cell's index can be a fifth from the others'.", "check_against_measurements": {"summary": "Against measurements on chalcogenide films and glasses, this method's mean error, and its root-mean-square error in a change, were: density 3% low and 4% (32 cases, and 1 with no value); Young's modulus 14% low and 20% (32 cases); index 7% high and 11% (18 cases); dielectric constant κ 4% high and 24% (8 cases, and 2 with no value); Tauc gap 22% low and 29% (27 cases). Over amorphous materials of all sorts, they were 1% high and 2% for 50 bond lengths, and 1% high and 13% for 53 coordination numbers. Between like materials the Tauc gap did no better than predicting no change. There were too few cases to judge dielectric constant κ. No formation energy or thermal conductivity was compared.", "properties": {"density": {"bar": "met", "least_change_taken_as_resolved": "10%"}, "Young's modulus": {"bar": "missed, with an error in a change of 20%, against a bar of 13% and 44% for predicting no change", "least_change_taken_as_resolved": "22%"}, "refractive index": {"bar": "missed, with an error in a change of 11%, against a bar of 3.5% and 22% for predicting no change", "least_change_taken_as_resolved": "13%"}, "mean bond length": {"bar": "missed, with an error in a change of 2.7% among films, against a bar of 2% and 22% for predicting no change", "least_change_taken_as_resolved": "4%"}, "mean coordination number": {"bar": "missed, with an error in a change of 13% (15% among films), against a bar of 10% and 69% for predicting no change", "least_change_taken_as_resolved": "17%"}}, "failed": {"Tauc gap, between like materials": "an error in a change of 29%, against a bar of 9% and 24% for predicting no change"}}, "atoms_in_the_cell": {"Ge": 44, "S": 23, "Se": 11, "Te": 22}, "density_g_per_cm3": 4.537, "youngs_modulus_gpa": 28.829, "mean_coordination": 2.88, "mean_bond_length_angstrom": 2.476, "formation_energy_ev_per_atom": -0.101, "static_dielectric_constant": 20.199, "refractive_index": 3.603, "tauc_gap_ev": 0.733, "bulk_modulus_gpa": 20.358, "shear_modulus_gpa": 11.404, "electronic_dielectric_constant": 11.111, "hse06_gap_between_levels_at_gamma_ev": 0.799, "failures": [], "structure_from_the_learned_potential": {"cubic_cell_side_angstrom": 14.07, "positions_angstrom": {"Ge": [[10.486, 9.408, 1.07], [0.049, 12.725, 2.982], [9.888, 12.037, 9.647], [3.098, 9.129, 10.763], [4.366, 6.509, 6.962], [0.208, 5.877, 7.974], [12.058, 10.807, 12.184], [9.957, 12.329, 5.864], [13.326, 6.897, 0.612], [5.943, 9.891, 5.551], [2.197, 11.731, 6.11], [5.509, 7.992, 8.578], [11.818, 9.68, 3.865], [12.468, 5.342, 11.588], [7.074, 8.67, 2.027], [3.772, 13.353, 9.366], [13.89, 1.089, 1.955], [3.43, 8.165, 3.259], [0.484, 9.205, 6.388], [5.214, 3.035, 2.213], [12.245, 1.378, 6.798], [0.664, 12.885, 11.432], [6.646, 12.224, 3.134], [8.569, 4.76, 3.675], [5.379, 1.015, 10.581], [0.631, 6.401, 11.243], [1.142, 3.201, 1.969], [7.775, 10.714, 9.413], [10.089, 13.936, 11.342], [6.404, 8.615, 12.293], [7.422, 0.642, 0.112], [8.336, 6.473, 12.327], [3.138, 14.056, 3.535], [10.585, 4.845, 6.673], [7.636, 6.208, 1.839], [9.516, 4.906, 9.076], [0.553, 2.913, 10.563], [13.953, 14.025, 8.42], [0.898, 1.897, 12.804], [5.933, 3.838, 8.948], [5.336, 11.384, 9.758], [12.422, 4.923, 4.634], [9.303, 1.313, 4.063], [7.957, 3.991, 11.962]], "S": [[9.299, 6.146, 0.337], [13.158, 1.19, 13.88], [1.91, 4.699, 10.461], [11.631, 8.864, 13.294], [4.159, 9.834, 8.443], [12.479, 3.521, 10.271], [1.351, 1.725, 8.866], [4.998, 7.362, 10.661], [4.279, 4.339, 7.507], [8.234, 9.488, 11.193], [2.221, 0.118, 12.35], [13.0, 14.007, 10.589], [8.916, 5.952, 5.515], [0.121, 11.238, 12.812], [12.468, 4.893, 13.726], [7.586, 10.036, 3.789], [2.109, 3.368, 14.004], [10.323, 13.274, 7.848], [9.173, 3.059, 10.319], [1.819, 13.853, 1.604], [7.327, 5.562, 8.732], [11.304, 11.148, 2.24], [1.203, 13.57, 4.884]], "Se": [[0.585, 7.927, 9.469], [10.645, 12.39, 13.185], [4.867, 8.862, 1.272], [10.775, 10.089, 5.995], [4.783, 10.693, 11.994], [8.259, 9.874, 0.378], [0.114, 9.723, 3.947], [6.461, 1.597, 8.441], [10.808, 7.785, 2.788], [1.785, 11.86, 9.594], [10.434, 6.544, 10.803]], "Te": [[7.379, 12.867, 5.691], [4.93, 0.954, 0.667], [4.09, 13.558, 6.772], [1.943, 6.811, 6.075], [11.787, 10.246, 9.68], [7.302, 13.508, 11.854], [13.955, 3.093, 5.695], [11.668, 13.867, 4.612], [5.33, 3.663, 11.531], [8.827, 13.45, 1.874], [12.539, 7.309, 6.416], [5.594, 7.13, 4.746], [5.307, 5.345, 0.998], [3.644, 10.826, 3.96], [0.399, 5.57, 2.761], [6.774, 2.942, 4.313], [10.693, 3.444, 2.872], [3.06, 2.883, 3.765], [8.813, 2.774, 0.016], [7.848, 8.774, 7.631], [9.732, 2.344, 6.81], [1.682, 7.36, 13.333]]}}, "structure_relaxed_by_dft": {"cubic_cell_side_angstrom": 14.07, "positions_angstrom": {"Ge": [[10.477, 9.457, 1.008], [0.188, 12.764, 2.948], [9.85, 11.965, 9.574], [3.035, 8.937, 10.984], [4.308, 6.37, 6.976], [0.161, 5.917, 8.022], [12.067, 10.894, 12.163], [9.884, 12.357, 5.761], [13.349, 7.086, 0.637], [5.925, 9.888, 5.666], [2.032, 11.917, 6.242], [5.412, 7.836, 8.639], [11.843, 9.704, 3.798], [12.46, 5.439, 11.624], [7.049, 8.664, 2.075], [3.943, 13.146, 9.368], [13.934, 1.116, 1.919], [3.404, 8.246, 3.362], [0.529, 9.146, 6.366], [5.212, 3.1, 2.182], [12.209, 1.423, 6.82], [0.688, 12.974, 11.454], [6.49, 12.155, 3.081], [8.612, 4.797, 3.644], [5.553, 0.753, 10.462], [0.645, 6.461, 11.245], [1.103, 3.297, 1.933], [7.801, 10.53, 9.422], [10.027, 13.918, 11.23], [6.426, 8.528, 12.391], [7.443, 0.605, 0.128], [8.258, 6.407, 12.308], [3.199, 0.127, 3.577], [10.659, 4.9, 6.639], [7.642, 6.222, 1.808], [9.539, 4.835, 9.092], [0.561, 2.978, 10.54], [13.943, 0.008, 8.395], [0.918, 1.989, 12.781], [5.915, 3.678, 8.915], [5.38, 11.156, 9.795], [12.356, 4.955, 4.619], [9.352, 1.353, 3.995], [7.9, 3.86, 11.974]], "S": [[9.294, 6.117, 0.288], [13.187, 1.224, 13.845], [1.916, 4.771, 10.427], [11.528, 8.915, 13.167], [4.148, 9.719, 8.458], [12.468, 3.568, 10.363], [1.329, 1.796, 8.825], [4.974, 7.217, 10.75], [4.27, 4.168, 7.458], [8.26, 9.395, 11.257], [2.268, 0.212, 12.327], [13.017, 0.009, 10.589], [8.986, 6.013, 5.463], [0.104, 11.351, 12.875], [12.558, 5.048, 13.793], [7.521, 10.037, 3.834], [2.117, 3.472, 13.988], [10.095, 13.287, 7.799], [9.214, 2.988, 10.392], [1.936, 13.957, 1.606], [7.286, 5.419, 8.77], [11.4, 11.175, 2.149], [1.214, 13.74, 4.856]], "Se": [[0.73, 7.999, 9.476], [10.602, 12.468, 13.133], [4.82, 9.008, 1.404], [10.771, 10.144, 5.919], [4.822, 10.586, 12.072], [8.218, 9.909, 0.419], [0.145, 9.707, 3.902], [6.648, 1.465, 8.43], [10.831, 7.799, 2.701], [1.854, 11.888, 9.671], [10.393, 6.559, 10.846]], "Te": [[7.292, 12.912, 5.597], [4.934, 1.044, 0.561], [4.06, 13.633, 6.85], [1.896, 6.656, 6.041], [11.889, 10.328, 9.643], [7.296, 13.326, 11.882], [13.932, 3.13, 5.689], [11.7, 13.889, 4.61], [5.215, 3.184, 11.488], [8.732, 13.345, 1.895], [12.487, 7.465, 6.591], [5.567, 7.14, 4.789], [5.303, 5.394, 0.947], [3.584, 10.901, 4.175], [0.373, 5.686, 2.757], [6.803, 2.973, 4.264], [10.732, 3.47, 2.803], [3.046, 2.988, 3.724], [8.884, 2.689, 0.031], [7.785, 8.549, 7.687], [9.688, 2.418, 6.69], [1.855, 7.415, 13.298]]}}, "run_times": ["melt and quench on a learned NEP in LAMMPS, and an anneal on PET-MAD-S 1.6, 6 runs (100 atoms): 1,061 to 1,285 s each on 4 vCPUs (AMD EPYC).", "r²SCAN+rVV10 relaxation in VASP, 6 runs (100 atoms): 367 to 981 s each on 16 vCPUs (AMD EPYC, Intel Xeon).", "r²SCAN response to a field in VASP, with no result: 70 s on 16 vCPUs (AMD EPYC).", "r²SCAN+rVV10 elastic constants in VASP, 6 runs (100 atoms): 607 to 1,147 s each on 16 vCPUs (AMD EPYC, Intel Xeon).", "HSE06 levels in VASP, 4 runs (100 atoms): 148 to 304 s each on 16 vCPUs (AMD EPYC, Intel Xeon).", "r²SCAN optical spectrum in VASP, 4 runs (100 atoms): 349 to 704 s each on 16 vCPUs (AMD EPYC, Intel Xeon).", "r²SCAN response to a field in VASP, 3 runs (100 atoms): 2,184 to 3,072 s each on 16 vCPUs (AMD EPYC, Intel Xeon).", "r²SCAN+rVV10 force constants in VASP, 3 runs (100 atoms): 460 to 693 s each on 16 vCPUs (AMD EPYC, Intel Xeon)."]}